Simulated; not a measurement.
{"formula": "Sr5(PO4)3F", "space_group": "P6_3/m", "property": "orbital make-up of the electronic states", "method": {"name": "r²SCAN, with Löwdin's projections of the states", "program": "our DFT code", "known_error": "In our tests on 61 crystals, our DFT code and VASP agreed within 0.05 eV on a centre and 1 point on a share nine times in ten, but another choice of orbitals often changes a share by 10 to 60% of itself, and typically moves a centre by 0.1 eV, or by 0.3 for an early metal's d and 0.7 for a metal's p."}, "notes": ["Our DFT code projects the states on free atoms' orbitals, made orthogonal by Löwdin's method, and our own script averages over energy, so counts and shares are approximate.", "A shell's centre is the mean energy of the middle 80% of its filled states, over all its element's atoms, and its marks are the means around their 10% and 90% points. Its count includes its share of the bonds, so a formally empty shell has one too.", "What a shell has below the lowest energy that is counted, as in the 2s bands of N, O and F, is left out, so its count can be short.", "Energies are from the valence-band top, and states are counted down to −12 eV. A shell may have gaps between its marks, so its centre is a mean and needn't be a level. Weight in a distant band can pull a mark far out, and the centre too.", "The shares of the highest filled and the lowest empty state are means over any states that are degenerate with them. Those within 0.3 eV can differ, since a flatter band nearby can outweigh that state.", "The empty d shell of Sr is projected on for the shares, and not for the counts.", "The d shell of Sr is wide enough to take in part of the neighbours' states, so its weight in the filled states can be too high.", "The remaining notes are on the crystal's structure and ground state.", "The gap in r²SCAN is typically 20 to 30% too narrow, by our tests."], "caution": "Some of these results are doubtful; see the notes after them.", "values": {"filled_shells": {"P 3p": {"electrons_per_atom": 1.0, "centre_eV": -4.48, "lower_mark_eV": -4.9, "upper_mark_eV": -3.1}, "O 2p": {"electrons_per_atom": 5.1, "centre_eV": -2.16, "lower_mark_eV": -5.1, "upper_mark_eV": -0.3}, "F 2p": {"electrons_per_atom": 5.8, "centre_eV": -2.56, "lower_mark_eV": -2.8, "upper_mark_eV": -2.1}}, "shares_within_0.3_eV_of_the_valence_band_top_percent": {"O 2p": 96, "Sr 4d": 2, "the rest": 1}, "shares_within_0.3_eV_of_the_conduction_band_bottom_percent": {"Sr 4d": 6, "O 2p": 2, "the rest": 91}, "shares_of_the_highest_filled_state_percent": {"O 2p": 98, "Sr 4d": 1, "the rest": 1}, "shares_of_the_lowest_empty_state_percent": {"Sr 4d": 5, "O 2p": 1, "the rest": 94}}, "structure": {"cell": {"a": 9.725, "c": 7.299}, "sites": [["Sr", "4f", "1/3", "2/3", -0.0003], ["Sr", "6h", 0.0143, 0.2545, 0.25], ["P", "6h", 0.4001, 0.3679, 0.25], ["O", "6h", 0.1494, 0.6688, 0.25], ["O", "6h", 0.5362, 0.1197, 0.25], ["O", "12i", 0.0845, 0.3448, 0.5789], ["F", "2a", 0, 0, 0.25]], "relaxed_in": "r²SCAN", "starting_structure": "a measured one from the Crystallography Open Database"}, "ground_state": {"method": "r²SCAN", "program": "our DFT code", "energy_above_hull_meV_per_atom": 0, "magnetic_order": "none"}, "notes_on_the_results": {"notes": ["The rest of the states lies in shells that aren't named, such as most elements' outer s, or in no orbital, as between the atoms. At the conduction-band bottom it is so large that the named shells are a poor description. Most metals' empty p shells aren't projected on, so their neighbours' counts and shares take in part of that weight."]}, "run_times": {"this_property": ["Our DFT code, r²SCAN single point with density of states, 2 runs (42 atoms, 36 k-points, 392-point k-mesh for the density of states): 35 to 43 s each on 16 vCPUs (AMD EPYC).", "Of these, the runs added for the analysis of the shells (methods run: r²SCAN) used 11 vCPU-minutes.", "Of these, the runs added for the analysis of the band edges (methods run: r²SCAN) used 9.3 vCPU-minutes.", "A calculation may also rest on runs that weren't added for it."]}}